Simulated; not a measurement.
{"series": "Loss of NHMe from La(NHMe)Z2 as a radical, in the gas", "what_changes": "the ligand Z, which stays", "about": "These values are gathered from the members' own records, and the series may have further members that aren't given here. A pair of members is compared in the methods that have both. The methods disagree on it if two put it in opposite orders, each by more than any stated margin, and it's otherwise too close to tell if one is within that margin. Signs are counted likewise. A percentage is null where the mean size is within the margin. Agreement between methods doesn't show that they're right.", "quantities": [{"quantity": "the reaction's enthalpy at 298 K, in kJ/mol", "methods_and_checks": ["Single points, in Gaussian bases, on PBE0-D3(BJ) structures, with shared vibrational and spin–orbit terms. CCSD(T) is in a triple-zeta basis, with MP2's correction to quadruple zeta. A member may never have been made. The check that follows covers only the members that are marked as within it. On 30 measured transition metals' bond enthalpies (nearly all to F, Cl or methyl, and none of them to Zr or Hf), ωB97M-V is off by a mean of 18 kJ/mol (4.8%), and passes the marks that were set beforehand."], "members": [{"member": "LaCp2(NHMe) (Z = Cp)", "note": "CCSD(T) is unsure for LaCp2, whose T1 diagnostic is 0.070.", "ωB97M-V": 369.0, "PBE0-D3(BJ)": 344.9, "r²SCAN-D4": 338.2, "ωB97M(2)": 362.6, "CCSD(T)": 369.5}, {"member": "LaCl2(NHMe) (Z = Cl)", "ωB97M-V": 393.7, "PBE0-D3(BJ)": 375.1, "r²SCAN-D4": 366.3, "ωB97M(2)": 386.2, "CCSD(T)": 384.0}, {"member": "La(NHMe)3 (Z = NHMe, methylamido)", "ωB97M-V": 364.3, "PBE0-D3(BJ)": 343.2, "r²SCAN-D4": 339.2, "ωB97M(2)": 352.2, "CCSD(T)": 353.8}], "agreement": {"margin": 4.0, "all methods": {"on_each_member's_sign": {"agree": 3, "disagree": 0}, "on_each_pair's_order": {"agree": 2, "disagree": 0, "too_close_to_tell": 1}}, "PBE0-D3(BJ) against ωB97M-V": {"on_each_member's_sign": {"agree": 3, "disagree": 0}, "on_each_pair's_order": {"agree": 2, "disagree": 0, "too_close_to_tell": 1}, "mean_difference": -21.3, "mean_absolute_difference_as_percent_of_the_mean_size": 5.7, "mean_absolute_difference_in_changes_between_members_as_percent_of_their_mean_size": 18.7}, "r²SCAN-D4 against ωB97M-V": {"on_each_member's_sign": {"agree": 3, "disagree": 0}, "on_each_pair's_order": {"agree": 2, "disagree": 0, "too_close_to_tell": 1}, "mean_difference": -27.8, "mean_absolute_difference_as_percent_of_the_mean_size": 7.4, "mean_absolute_difference_in_changes_between_members_as_percent_of_their_mean_size": 19.4}, "ωB97M(2) against ωB97M-V": {"on_each_member's_sign": {"agree": 3, "disagree": 0}, "on_each_pair's_order": {"agree": 3, "disagree": 0}, "mean_difference": -8.67, "mean_absolute_difference_as_percent_of_the_mean_size": 2.3, "mean_absolute_difference_in_changes_between_members_as_percent_of_their_mean_size": 19.4}, "CCSD(T) against ωB97M-V": {"on_each_member's_sign": {"agree": 3, "disagree": 0}, "on_each_pair's_order": {"agree": 3, "disagree": 0}, "mean_difference": -6.57, "mean_absolute_difference_as_percent_of_the_mean_size": 1.8, "mean_absolute_difference_in_changes_between_members_as_percent_of_their_mean_size": 37.4}}}, {"quantity": "the length of the bond that breaks, in Å", "methods_and_checks": ["Relaxed in PBE0-D3(BJ), in the DFT code. On 33 measured gas-phase bond lengths, PBE0-D3(BJ) is off by a mean of 0.009 Å (0.5%), and passes the marks that were set beforehand."], "members": [{"member": "LaCp2(NHMe) (Z = Cp)", "PBE0-D3(BJ)": 2.26}, {"member": "LaCl2(NHMe) (Z = Cl)", "PBE0-D3(BJ)": 2.198}, {"member": "La(NHMe)3 (Z = NHMe, methylamido)", "PBE0-D3(BJ)": 2.27}]}]}